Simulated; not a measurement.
{"formula": "Ag8SnSe6", "space_group": "Pmn2_1", "property": "relaxed structure and ground state", "method": {"name": "r²SCANh", "program": "dft", "in_general": "The crystal is relaxed with density functional theory in a plane-wave PAW code, using r²SCANh, a hybrid of r²SCAN with a tenth of exact exchange, with spin. DFT starts from a learned potential's guess (PET-MAD or PET-OMat) where that lies near the starting structure, and from the starting structure too where the guess goes far. A few collinear magnetic orders are tried wherever a moment survives, and the relaxation keeps the starting symmetry unless such an order lowers it. All this is at 0 K, for perfectly ordered crystals, without zero-point energy, spin–orbit coupling, a Hubbard U or long-range dispersion forces. Here r²SCAN relaxes each crystal first and searches its magnetic orders. r²SCANh then relaxes it again on a coarser k-mesh, and its energy is corrected to the usual mesh by the change that r²SCAN shows between the two. That leaves an error of about 2 meV per atom in an insulator, and up to 20 in a metal. Where both functionals give a crystal no moments and a gap of over 0.15 eV, and r²SCAN shows that the coarser mesh displaces its structure, that is corrected in the same way."}, "values": {"volume_Å3_per_atom": 23.22, "density_g_per_cm3": 6.94, "formation_energy_eV_per_atom": -0.254, "band_gap_eV": 0.85, "least_direct_gap_eV": 0.85, "magnetic_order": "none"}, "structure": {"cell": {"a": 8.03, "b": 7.854, "c": 11.044}, "sites": [["Ag", "2a", 0, 0.1178, 0], ["Ag", "2a", 0, 0.2189, 0.4329], ["Ag", "4b", 0.2039, 0.662, 0.1053], ["Ag", "4b", 0.2097, 0.6071, 0.8204], ["Ag", "4b", 0.1961, 0.0349, 0.2236], ["Sn", "2a", 0, 0.748, 0.4741], ["Se", "2a", 0, 0.308, 0.2035], ["Se", "2a", 0, 0.4945, 0.614], ["Se", "2a", 0, 0.7878, 0.9516], ["Se", "2a", 0, 1.0028, 0.6109], ["Se", "4b", 0.2403, 0.2533, 0.8477]], "relaxed_in": "r²SCANh", "starting_structure": "a measured one from the Crystallography Open Database", "before_relaxation": {"space_group": "Pmn2_1", "cell": {"a": 7.917, "b": 7.822, "c": 11.045}, "sites": [["Ag", "2a", 0, 0.1106, 0], ["Ag", "2a", 0, 0.2229, 0.4368], ["Ag", "4b", 0.1839, 0.6562, 0.1106], ["Ag", "4b", 0.2044, 0.6023, 0.8099], ["Ag", "4b", 0.2058, 0.0287, 0.2284], ["Sn", "2a", 0, 0.7501, 0.4726], ["Se", "2a", 0, 0.303, 0.1999], ["Se", "2a", 0, 0.497, 0.6628], ["Se", "2a", 0, 0.784, 0.9569], ["Se", "2a", 0, 0.992, 0.6109], ["Se", "4b", 0.2387, 0.2485, 0.8506]]}}, "measured": ["The calculation began from the structure of COD 1509989 (Gulay et al., Journal of Alloys and Compounds, 2002, doi:10.1016/S0925-8388(01)01970-3)."], "notes_on_the_results": {"notes": ["Relaxed Ag₈SnSe₆: space group Pmn2_1, 30 atoms in the primitive cell, 23.22 Å³ per atom, 6.94 g/cm³", "Neighbours: Ag1 has 4 Se (1 at 2.65, 1 at 2.70 and 2 at 2.77 Å) and 2 Ag at 3.00 Å [AgSe₄, with angles of 88, 105, 107 and 135°]. Ag2 has 3 Se (1 at 2.60, 1 at 2.63 and 1 at 2.95 Å, the nearest two 155° apart) and 6 Ag (2 at 2.97, 2 at 3.15 and 2 at 3.19 Å). Ag3 has 4 Se (3 at 2.56 to 2.79 and 1 at 3.40 Å) and 5 Ag at 3.18 to 3.27 Å [1 more Se at 3.55 Å]. Ag4 has 4 Se at 2.64 to 2.97 Å and 5 Ag at 2.97 to 3.37 Å. Ag5 has 3 Se (1 at 2.67, 1 at 2.69 and 1 at 2.76 Å) and 5 Ag at 3.00 to 3.21 Å. Sn has 4 Se (3 at 2.51 and 1 at 2.52 Å) [SnSe₄ tetrahedron, angles 105 to 112°]. Se1 has 8 Ag (6 at 2.63 to 2.75 and 2 at 3.40 Å). Se2 has 1 Sn at 2.52 Å and 5 Ag (2 at 2.68, 1 at 2.95 and 2 at 2.97 Å). Se3 has 5 Ag (2 at 2.56, 2 at 2.64 and 1 at 2.65 Å). Se4 has 1 Sn at 2.51 Å and 3 Ag (1 at 2.60 and 2 at 2.76 Å). Se5 has 1 Sn at 2.51 Å and 4 Ag at 2.69 to 2.81 Å. The shortest Ag–Sn distance is 3.73 Å.", "DFT ends in this structure both from the starting structure and from a learned potential's guess. Those two relaxations were in r²SCAN, from whose result r²SCANh went on.", "Formation energy: −0.254 eV per atom, from fcc Ag (space group Fm-3m), grey Sn (space group Fd-3m) and trigonal Se (space group P3_121).", "Magnetism: no moments. No lower state with moments came from a search in r²SCAN, or from a start with high spins in r²SCANh.", "r²SCAN had relaxed the crystal to 23.23 Å³ per atom.", "Band gap (r²SCANh): 0.85 eV, direct, at Γ. On this structure r²SCAN's gap is 0.34 eV, and direct."]}, "run_times": {"this_calculation": ["The learned potential PET-MAD, first guess at the structure, which DFT may not use (30 atoms): 13 s on 4 vCPUs (AMD EPYC).", "r²SCAN single point, 7 runs (30 atoms): from 26 s (64 k-points) to 93 s (24 k-points, spin-polarised, light settings) on 16 vCPUs, summing to 5.8 min.", "r²SCAN single point, 2 runs (30 atoms): 19 s (8 k-points) and 57 s (24 k-points, light settings) on 4 vCPUs (AMD EPYC).", "r²SCAN relaxation, 2 runs (30 atoms, 7 steps): 36 s (24 k-points) and 47 s (36 k-points) on 16 vCPUs (AMD EPYC).", "r²SCANh single point, 3 runs (30 atoms): from 83 s (24 k-points) to 2.5 min (8 k-points, spin-polarised) on 32 vCPUs, summing to 5.3 min.", "r²SCANh single point, 3 runs (30 atoms): from 2.1 min (8 k-points) to 6.8 min (24 k-points) on 32 vCPUs (AMD EPYC), summing to 13 min.", "PBEsol+U single point (30 atoms, 4 k-points, spin-polarised): 29 s on 4 vCPUs (AMD EPYC).", "r²SCANh relaxation (30 atoms, 8 k-points, 5 steps): 66 s on 32 vCPUs (AMD EPYC).", "r²SCAN single point with band energies, 2 runs (30 atoms, 36 k-points): 41 s (bands at 14 k-points) and 96 s (bands at 72 k-points) on 16 vCPUs (Intel Xeon).", "r²SCANh single point with band energies (30 atoms, 24 k-points, bands at 1 k-point): 2.0 min on 32 vCPUs (AMD EPYC).", "Together these used 14 vCPU-hours."]}}